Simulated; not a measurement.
{"formula": "RbMgAsI6", "space_group": "P312", "property": "relaxed structure and formation energy", "method": {"name": "r²SCAN+rVV10", "program": "our DFT code"}, "notes": ["A learned potential took the relaxation's first steps, and DFT finished it. No distortion of lower symmetry was looked for, except any that an order of spins or orbitals brings, so the crystal may be unstable against one.", "The values with spin–orbit coupling rest on a further run, with no atom moved. All the others leave it out. In our tests on six compounds, our DFT code and VASP differed by 0.01 eV per atom on average in the coupling's effect on the formation energy.", "The hull is built from a list of measured and predicted phases of these elements, in the same method. Most of those were relaxed by a learned potential and then loosely by DFT, which in a few left the potential's cell as it was.", "The formation energy is relative to bcc Rb, hcp Mg, grey As and solid I₂.", "Our list of phases has no other structure of this formula, so none was compared.", "The gap of a halide in r²SCAN+rVV10 is typically 25 to 35% too narrow, by our tests.", "With spin–orbit coupling a gap in r²SCAN+rVV10 is usually too narrow, so it needn't be nearer the real one than the gap without."], "structure": {"cell": {"a": 7.432, "c": 7.933}, "sites": [["Rb", "1a", 0, 0, 0], ["Mg", "1d", "1/3", "2/3", 0.5], ["As", "1f", "2/3", "1/3", 0.5], ["I", "6l", 0.3695, 0.003, 0.7104]], "relaxed_in": "r²SCAN+rVV10", "before_relaxation": {"source": "a calculated one from the Alexandria database", "space_group": "P312", "cell": {"a": 7.547, "c": 8.318}, "sites": [["Rb", "1a", 0, 0, 0], ["Mg", "1d", "1/3", "2/3", 0.5], ["As", "1f", "2/3", "1/3", 0.5], ["I", "6l", 0.3723, 0.0034, 0.7018]]}}, "values": {"formation_energy_eV_per_atom": -0.834, "energy_above_hull_meV_per_atom": 56, "cohesive_energy_eV_per_atom": 2.44, "band_gap_eV": 2.72, "gap_is_direct": false, "least_direct_gap_eV": 2.75, "density_g_per_cm3": 4.14, "volume_Å3_per_atom": 42.17, "magnetic_order": "none", "formation_energy_with_spin_orbit_eV_per_atom": -0.821, "band_gap_with_spin_orbit_eV": 2.45, "least_direct_gap_with_spin_orbit_eV": 2.47, "dimensions_of_bonding": 3, "is_polar": false, "nearest_neighbours_Å": {"As–I": 2.88, "Mg–I": 2.9, "Rb–I": 3.57}, "neighbours": {"Rb": "6 I at 3.57 Å [RbI₆ octahedron, angles 83 to 97°]", "Mg": "6 I at 2.90 Å [MgI₆ octahedron, angles 84 to 97°]", "As": "6 I at 2.88 Å [AsI₆ octahedron, angles 85 to 97°]", "I": "1 As at 2.88 Å, 1 Mg at 2.90 Å and 1 Rb at 3.57 Å"}, "lowest_mixture_of_other_formulas": [{"formula": "Rb3As2I9", "space_group": "P6_3/mmc", "share_of_atoms": 0.518, "formation_energy_eV_per_atom": -0.873, "structure_is_from": "Alexandria"}, {"formula": "MgI2", "space_group": "P-3m1", "share_of_atoms": 0.333, "formation_energy_eV_per_atom": -1.223, "structure_is_from": "the Materials Project"}, {"formula": "AsI3", "space_group": "R-3", "share_of_atoms": 0.148, "formation_energy_eV_per_atom": -0.198, "structure_is_from": "the Materials Project"}], "energy_above_that_mixture_meV_per_atom": 56}, "notes_on_the_results": {"notes": ["Through its 6 I, Mg shares edges with 3 As. Through its 6 I, As shares edges with 3 Mg. That count leaves out Rb.", "No moments survive from a start with parallel spins.", "The band gap is indirect, from a point near k = (0.19, 0.19, 0.39) to a point near k = (0.32, 0.32, 0.22). At their nearest, the two edges' k-points lie 0.27 Å⁻¹ apart. The least direct gap lies at a point near k = (0.26, 0.26, 0.29). Here k is in the reciprocal axes of the conventional cell."], "on_the_method": {"known_error": "On compounds with a large volume per atom in our tests, it missed measured formation enthalpies by 0.06 eV per atom and volumes by 1.7% on average. Its competing phases and elements may have used any of our builds. Put on one zero, their energies agreed within 0.13 meV per atom in nine of ten, but about one magnetic run in fifty ended in another state."}}, "run_times": {"relaxation_and_ground_state": ["The learned potential PET-MAD, first guess at the structure, which DFT may not use (9 atoms): 7 s on 4 vCPUs (AMD EPYC).", "Our DFT code, r²SCAN+rVV10 single point, 2 runs (9 atoms, 3×3×3 k-mesh): 13 s and 24 s (spin-polarised) on 4 vCPUs (Intel Xeon).", "Our DFT code, r²SCAN+rVV10 relaxation (9 atoms, 3×3×3 k-mesh, 7 steps): 29 s on 4 vCPUs (Intel Xeon).", "Our DFT code, r²SCAN+rVV10 relaxation (9 atoms, 5×5×5 k-mesh, 2 steps): 17 s on 16 vCPUs (Intel Xeon).", "Our DFT code, r²SCAN+rVV10 single point with band energies, 3 runs (9 atoms, 3×3×3 k-mesh): from 30 s (bands at 40 k-points) to 34 s (bands at 36 k-points) on 4 vCPUs (Intel Xeon), summing to 94 s.", "Our DFT code, r²SCAN+rVV10+SOC single point with band energies, 2 runs (9 atoms, 3×3×3 k-mesh): 23 s (bands at 12 k-points) and 27 s (with a search for the band edges over many further k-points) on 16 vCPUs (Intel Xeon).", "Together these used 29 vCPU-minutes."]}}